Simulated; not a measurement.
{"formula": "RbTl(CO3)2", "space_group": "C2/c", "property": "Bader charges", "method": {"name": "r²SCAN, with Bader's analysis of the density", "program": "our DFT code", "known_error": "In our tests on over 100 crystals, our DFT code's and VASP's mean charges of an element differed by 0.01 e in the median, and by about 0.3 e at most, in perchlorates, where our DFT code's match a calculation with all the electrons."}, "notes": ["Sites are numbered by element in the order of the structure's list, and are given only where an element's atoms differ by 0.05 e or more.", "A Bader charge is not an oxidation state: in a salt it's usually smaller, and in an alloy it also counts how the atoms share the space.", "Our own script averages the atoms' charges, and gives any maximum of the density on a bond between two like atoms of a non-metal or metalloid to those atoms.", "The values leave out spin–orbit coupling.", "The remaining notes are on the crystal's structure and ground state.", "The gap in r²SCAN is typically 20 to 30% too narrow, by our tests."], "structure": {"cell": {"a": 9.04, "b": 9.518, "c": 7.201, "beta": 115.82}, "sites": [["Rb", "4e", 0, 0.1018, 0.25], ["Tl", "4e", 0, 0.6428, 0.25], ["C", "8f", 0.2196, 0.3954, 0.2336], ["O", "8f", 0.084, 0.3492, 0.0936], ["O", "8f", 0.1425, 0.1676, 0.7053], ["O", "8f", 0.2232, 0.4882, 0.8307]], "relaxed_in": "r²SCAN", "starting_structure": "a calculated one from the Alexandria database"}, "values": {"mean_charges_e": {"Rb": 0.9, "Tl": 1.81, "C": 2.35, "O": -1.23}, "charges_of_unlike_sites_e": {"O1": -1.26, "O2": -1.25, "O3": -1.19}, "mean_basin_volumes_Å3": {"Rb": 24.4, "Tl": 15.9, "C": 3.3, "O": 15.3}}, "ground_state": {"method": "r²SCAN", "program": "our DFT code", "energy_above_hull_meV_per_atom": 0, "magnetic_order": "none"}, "run_times": {"this_property": ["Our DFT code, r²SCAN single point with Bader charges (20 atoms, 144 k-points): 13 s on 16 vCPUs (Intel Xeon)."]}}